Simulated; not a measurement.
{"formula": "ZnO", "space_group": "P6_3mc", "property": "the elastic constants, and the bulk, shear and Young's moduli, in HSE06+D3", "method": {"name": "small strains in HSE06, starting from the crystal as relaxed in HSE06+D3", "program": "dft", "run_in": "HSE06+D3", "as_run": ["The DFT code strained the relaxed crystal in HSE06+D3. Its stresses are corrected for a coarse k-mesh by runs of r²SCAN+rVV10."], "in_general": "The crystal is relaxed in HSE06, with D3 dispersion if its ground state is in HSE06+D3 or has layers, chains or molecules, and strained slightly along each independent direction, in its magnetic order. Each cell's atoms are relaxed on a coarse k-mesh, and r²SCAN's change of stress on a fine one corrects for that, except in magnetic, correlated or nearly gapless insulators. The moduli are Hill's means at 0 K. The DFT code relaxes the crystal and each strained cell's atoms, and gives the stresses. Our own scripts combine them and fit the constants."}, "notes": ["The DFT code strained the relaxed crystal in HSE06+D3. Its stresses are corrected for a coarse k-mesh by runs of r²SCAN+rVV10."], "values": {"bulk_modulus_in_HSE06+D3_in_GPa": 153, "shear_modulus_in_HSE06+D3_in_GPa": 44, "Young's_modulus_in_HSE06+D3_in_GPa": 121}, "structure": {"cell": {"a": 3.226, "c": 5.18}, "sites": [["Zn", "2b", "1/3", "2/3", 0], ["O", "2b", "1/3", "2/3", 0.3805]], "relaxed_in": "HSE06+D3", "starting_structure": "a measured one from the Crystallography Open Database"}, "notes_on_the_results": {"notes": ["Elastic constants in GPa (atoms relaxed under strains of about 1%, x along a and y in the plane of a and b): C₁₁ = 217, C₁₂ = 131, C₁₃ = 114, C₃₃ = 222, C₄₄ = 40.8.", "A polycrystal, by Hill's mean: bulk modulus 153 GPa, shear modulus 44.3 GPa, Young's modulus 121 GPa, Poisson's ratio 0.37.", "Held at the hybrid's lattice and not its own, and with its atoms relaxed, r²SCAN+rVV10 gives a bulk modulus of 156 GPa and a shear modulus of 39.7 GPa."]}, "run_times": {"this_calculation": ["r²SCAN+rVV10 relaxation in a fixed cell for the elastic constants, 5 runs (4 atoms, 486 k-points): from 18 s (3 steps) to 78 s (4 steps) on 4 vCPUs (Intel Xeon), summing to 3.2 min.", "HSE06+D3 relaxation in a fixed cell for the elastic constants, 4 runs (4 atoms, 144 k-points): from 13 s (3 steps) to 37 s (2 steps) on 16 vCPUs (Intel Xeon), summing to 1.7 min.", "r²SCAN+rVV10 single point for the elastic constants, 8 runs (4 atoms): from 3 s (144 k-points) to 22 s (486 k-points) on 4 vCPUs (Intel Xeon), summing to 71 s.", "Together these used 45 vCPU-minutes."]}}